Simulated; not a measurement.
{"formula": "Ti3NbPd12", "space_group": "P4/mmm", "property": "electric field gradients and quadrupole couplings", "method": {"name": "r²SCAN", "program": "our DFT code", "known_error": "In our tests on 74 crystals, none a known magnet or with a U, 83 quadrupole couplings lay typically 10% from the measured ones, but small ones can be far off, and in four salts with nearly degenerate d orbitals Fe's Mössbauer splittings were mostly 1.6 to 3 times too large."}, "notes": ["The gradients are for atoms at rest. Vzz is the tensor's principal value of largest size. A coupling is the size of eQVzz/h, for the isotope's tabulated quadrupole moment Q (Stone, IAEA, INDC(NDS)-0833, 2021). A site's number counts its element's sites in the structure's order.", "The gradients are those of the magnetic state, whose order, uneven filling of the orbitals or slight distortion can give a site a gradient or an asymmetry that the structure's symmetry forbids. Where it makes a site's atoms differ, the largest is given. An NQR line leaves out the hyperfine field of that order, which would split it."], "caution": "Some of these results are doubtful; see the notes after them.", "values": {"sites": {"Ti1": {"Vzz_1e21_V_per_m2": -0.37, "asymmetry": 0.0, "isotope": "49Ti", "quadrupole_coupling_size_MHz": 2.22, "highest_NQR_line_MHz": 0.477}, "Ti2": {"Vzz_1e21_V_per_m2": -0.47, "asymmetry": 0.0, "isotope": "49Ti", "quadrupole_coupling_size_MHz": 2.78, "highest_NQR_line_MHz": 0.596}, "Nb": {"Vzz_1e21_V_per_m2": 1.17, "asymmetry": 0.0, "Vzz_axis": "along c", "isotope": "93Nb", "quadrupole_coupling_size_MHz": 9.02, "highest_NQR_line_MHz": 1.5}, "Pd1": {"Vzz_1e21_V_per_m2": -8.19, "asymmetry": 0.0, "isotope": "105Pd", "quadrupole_coupling_size_MHz": 131, "highest_NQR_line_MHz": 39.2}, "Pd2": {"Vzz_1e21_V_per_m2": -7.36, "asymmetry": 0.0, "isotope": "105Pd", "quadrupole_coupling_size_MHz": 117, "highest_NQR_line_MHz": 35.2}, "Pd3": {"Vzz_1e21_V_per_m2": -8.21, "asymmetry": 0.0, "isotope": "105Pd", "quadrupole_coupling_size_MHz": 131, "highest_NQR_line_MHz": 39.3}, "Pd4": {"Vzz_1e21_V_per_m2": -8.23, "asymmetry": 0.0, "isotope": "105Pd", "quadrupole_coupling_size_MHz": 131, "highest_NQR_line_MHz": 39.4}, "Pd5": {"Vzz_1e21_V_per_m2": -7.81, "asymmetry": 0.0, "isotope": "105Pd", "quadrupole_coupling_size_MHz": 125, "highest_NQR_line_MHz": 37.4}}}, "structure": {"cell": {"a": 3.909, "c": 15.625}, "sites": [["Ti", "1a", 0, 0, 0], ["Ti", "2g", 0, 0, 0.2461], ["Nb", "1b", 0, 0, 0.5], ["Pd", "1c", 0.5, 0.5, 0], ["Pd", "1d", 0.5, 0.5, 0.5], ["Pd", "2h", 0.5, 0.5, 0.2493], ["Pd", "4i", 0, 0.5, 0.1244], ["Pd", "4i", 0, 0.5, 0.3736]], "relaxed_in": "r²SCAN", "starting_structure": "a calculated one from the Alexandria database"}, "ground_state": {"method": "r²SCAN", "program": "our DFT code", "energy_above_hull_meV_per_atom": 42, "magnetic_order": "antiferromagnetic"}, "notes_on_the_results": {"notes": ["At Nb, a coarser mesh of k-points changes the gradient by 5%.", "By Löwdin's projections, Nb's d orbitals hold 4.08 electrons, and dxy + dx²−y² − (dxz + dyz)/2 − dz² is +0.05, with z along the axis of Vzz. These counts move charge from anions to cations, so they compare only between sites with like neighbours, and to about 0.03 electron. A positive imbalance makes Vzz more positive, but uneven p orbitals, which aren't counted, often outweigh it.", "The gradient at Pd1, Pd2, Pd3, Pd4 and Pd5 is what is left of large parts that cancel. In our repeats of gradients over 0.3 × 10²¹ V/m² that passed our other checks, our DFT code's and VASP's sizes differed by over a quarter at 3 of 36 sites of Pd and 12 of 55 of Pt.", "At Ti1, Ti2, Pd1, Pd2, Pd3, Pd4 and Pd5, a coarser mesh of k-points may change the gradient by up to a quarter, or by 0.04 × 10²¹ V/m² where it is small.", "The remaining notes are on the crystal's structure and ground state.", "DFT often gives a metal weak moments that the real one lacks, so this one's may not be real."]}, "run_times": {"this_property": ["Our DFT code, r²SCAN single point with electric field gradients, 2 runs (32 atoms, spin-polarised): 78 s (128 k-points) and 3.9 min (200 k-points) on 16 vCPUs.", "Our DFT code, r²SCAN single point (32 atoms, 432 k-points, spin-polarised): 4.2 min on 16 vCPUs (AMD EPYC).", "Together these used 2.5 vCPU-hours."]}}